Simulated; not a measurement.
{"material": "InSe on GeH", "family": "stacked monolayers of unlike semiconductors", "design": {"first": "GeH", "second": "InSe"}, "what": "The band offsets of one monolayer on another. The barrier for an electron is the second sheet's conduction edge less the first's, and for a hole the first's valence edge less the second's. Where a sheet's two faces are of different elements, the one named last faces the other sheet. A polar sheet's free structure may be given either way up. No sheet's stability was tested. Structures are Cartesian, in Å.", "method": "Each free sheet is relaxed in r²SCAN+rVV10 within its structure type, after a rough relaxation in PBEsol. Its band edges against the vacuum are HSE06's, with r²SCAN's shift by spin–orbit coupling. A slightly strained common cell, relaxed in r²SCAN+rVV10, adds the dipole that joining makes. It stands for a twisted or incommensurate stack, on which the spacing and binding depend. The sheets' mixing of states and screening of each other are left out, as are excitons, and an alloy is one ordered cell. All is in VASP, without spin polarisation.", "check_against_measurements": {"summary": "No barrier for electrons was scored against a measurement in this family. Five between dichalcogenides of Mo, W or Pt were missed by 0.07 eV on average (Baranowski 2017, Li 2021, Catanzaro 2023, Zhao 2024, Zhang 2025). The one that was found for another sheet, from MoS₂ into BN, is converted from two measurements for holes that disagree (Xing 2020, Huberich 2026), and the calculation is 1.3 eV under their mean. The barrier for holes failed its check, mostly through doubtful measurements that it missed by up to 2.8 eV, as from WSe₂ into SnS₂ (Zribi 2019). It was 0.4 to 0.5 eV too small into BN from three dichalcogenides (Ulstrup 2019, Sushko 2020, Magorrian 2022), and 0.4 too large from MoSe₂ into PbI₂ (Xiao 2020). From WS₂ into GaS it is 0.97 eV, against 0.58 for stoichiometric GaS and 0.92 for a sulphur-poor film (Lu 2021). The least change below is a guess from those misses. No binding energy was checked.", "properties": {"barrier for electrons": {"bar": "unchecked", "least_change_taken_as_resolved": "0.6 eV"}}, "failed": {"barrier for holes": "an error in a change of 1.12 eV, against a bar of 0.35 and 1.07 for predicting no change, mostly through three doubtful measurements among nine"}}, "first": {"name": "GeH", "formula": "GeH", "structure_type": "a honeycomb capped on both sides", "edges_against_the_facing_vacuum_eV": {"r2SCAN": {"valence": -5.007, "conduction": -3.434}, "HSE06": {"valence": -5.224, "conduction": -3.176}, "HSE06_with_spin_orbit_shift": {"valence": -5.13, "conduction": -3.178}}, "edges_in_this_cell's_zone": ["Γ", "Γ"], "gap_eV": 1.952, "least_direct_gap_eV": 1.952, "vacuum_rise_from_far_to_facing_side_eV": -0.0, "before_relaxing": {"symbols": ["H", "Ge", "Ge", "H"], "cell": [[4.008, 0.0, 0.0], [-2.004, 3.47103, 0.0], [0.0, 0.0, 17.656641]], "positions": [[0.0, 0.0, 7.0], [0.0, 0.0, 8.51], [-0.0, 2.31402, 9.146641], [-0.0, 2.31402, 10.656641]]}, "relaxed": {"symbols": ["H", "Ge", "Ge", "H"], "cell": [[3.999243, 0.0, 0.0], [-1.999622, 3.463446, 0.0], [0.0, 0.0, 17.814581]], "positions": [[0.0, 0.0, 7.0], [0.0, 0.0, 8.537005], [0.0, 2.308964, 9.277576], [0.0, 2.308964, 10.814581]]}}, "second": {"name": "InSe", "formula": "InSe", "structure_type": "like GaSe, with pairs of bonded cations", "edges_against_the_facing_vacuum_eV": {"r2SCAN": {"valence": -6.247, "conduction": -4.191}, "HSE06": {"valence": -6.51, "conduction": -4.098}, "HSE06_with_spin_orbit_shift": {"valence": -6.481, "conduction": -4.092}}, "edges_in_this_cell's_zone": ["0.26 Å⁻¹ from Γ", "Γ"], "gap_eV": 2.388, "least_direct_gap_eV": 2.426, "vacuum_rise_from_far_to_facing_side_eV": 0.0, "before_relaxing": {"symbols": ["Se", "In", "In", "Se"], "cell": [[4.0348, 0.0, 0.0], [-2.0174, 3.494239, 0.0], [0.0, 0.0, 19.238218]], "positions": [[0.0, 2.329493, 7.0], [0.0, 0.0, 8.199109], [0.0, 0.0, 11.039109], [0.0, 2.329493, 12.238218]]}, "relaxed": {"symbols": ["Se", "In", "In", "Se"], "cell": [[4.011502, 0.0, 0.0], [-2.005751, 3.474063, 0.0], [0.0, 0.0, 19.338105]], "positions": [[-0.0, 2.316042, 7.0], [-0.0, 0.0, 8.276036], [-0.0, 0.0, 11.062069], [-0.0, 2.316042, 12.338105]]}}, "alignment": "type II, with electrons in InSe and holes in GeH, 1.04 eV apart", "barriers_from_first_into_second_eV": {"electron": -0.911, "hole": 1.347}, "stack": {"principal_strains": [[0.0015, 0.0015], [-0.0015, -0.0015]], "spacing_A": 2.687, "rigid_binding_meV_per_A2": 7.89, "rise_of_second_sheet_by_the_dipole_eV": 0.004, "before_relaxing": {"symbols": ["H", "Ge", "Ge", "H", "H", "Ge", "Ge", "H", "H", "Ge", "Ge", "H", "H", "Ge", "Ge", "H", "H", "Ge", "Ge", "H", "H", "Ge", "Ge", "H", "H", "Ge", "Ge", "H", "Se", "In", "In", "Se", "Se", "In", "In", "Se", "Se", "In", "In", "Se", "Se", "In", "In", "Se", "Se", "In", "In", "Se", "Se", "In", "In", "Se", "Se", "In", "In", "Se"], "cell": [[10.597232, 0.0, 0.0], [-5.298615, 9.177472, 0.0], [0.0, 0.0, 25.870686]], "positions": [[6.812506, 1.311067, 7.0], [6.812506, 1.311067, 8.537005], [4.541671, 0.874045, 9.277576], [4.541671, 0.874045, 10.814581], [6.055562, 5.24427, 7.0], [6.055562, 5.24427, 8.537005], [3.784726, 4.807248, 9.277576], [3.784726, 4.807248, 10.814581], [3.027781, 2.622135, 7.0], [3.027781, 2.622135, 8.537005], [0.756945, 2.185113, 9.277576], [0.756945, 2.185113, 10.814581], [0.0, 0.0, 7.0], [0.0, 0.0, 8.537005], [3.027782, 8.74045, 9.277576], [3.027782, 8.74045, 10.814581], [2.270836, 6.555337, 7.0], [2.270836, 6.555337, 8.537005], [1e-06, 6.118315, 9.277576], [1e-06, 6.118315, 10.814581], [-0.756945, 3.933202, 7.0], [-0.756945, 3.933202, 8.537005], [7.569452, 3.49618, 9.277576], [7.569452, 3.49618, 10.814581], [-1.513889, 7.866405, 7.0], [-1.513889, 7.866405, 8.537005], [-3.784725, 7.429383, 9.277576], [-3.784725, 7.429383, 10.814581], [6.365561, 1.044045, 18.870686], [7.879452, 2.792135, 17.59465], [7.879452, 2.792135, 14.808617], [6.365561, 1.044045, 13.532581], [3.337781, 3.66618, 18.870686], [4.851671, 5.41427, 17.59465], [4.851671, 5.41427, 14.808617], [3.337781, 3.66618, 13.532581], [-2.71778, 8.91045, 18.870686], [4.094726, 1.481067, 17.59465], [4.094726, 1.481067, 14.808617], [-2.71778, 8.91045, 13.532581], [0.310001, 6.288315, 18.870686], [1.823891, 8.036405, 17.59465], [1.823891, 8.036405, 14.808617], [0.310001, 6.288315, 13.532581], [-0.446945, 2.355112, 18.870686], [1.066946, 4.103202, 17.59465], [1.066946, 4.103202, 14.808617], [-0.446945, 2.355112, 13.532581], [4.094727, 7.599382, 18.870686], [0.31, 0.17, 17.59465], [0.31, 0.17, 14.808617], [4.094727, 7.599382, 13.532581], [7.122507, 4.977247, 18.870686], [-1.960835, 6.725337, 17.59465], [-1.960835, 6.725337, 14.808617], [7.122507, 4.977247, 13.532581]]}, "relaxed": {"symbols": ["H", "Ge", "Ge", "H", "H", "Ge", "Ge", "H", "H", "Ge", "Ge", "H", "H", "Ge", "Ge", "H", "H", "Ge", "Ge", "H", "H", "Ge", "Ge", "H", "H", "Ge", "Ge", "H", "Se", "In", "In", "Se", "Se", "In", "In", "Se", "Se", "In", "In", "Se", "Se", "In", "In", "Se", "Se", "In", "In", "Se", "Se", "In", "In", "Se", "Se", "In", "In", "Se"], "cell": [[10.597232, 0.0, 0.0], [-5.298615, 9.177472, 0.0], [0.0, 0.0, 25.847353]], "positions": [[6.811317, 1.310847, 7.000777], [6.811734, 1.310858, 8.538849], [4.540535, 0.874085, 9.278175], [4.539847, 0.874243, 10.817335], [6.055838, 5.24384, 7.000883], [6.055376, 5.243914, 8.539026], [3.785038, 4.809127, 9.275484], [3.785808, 4.810901, 10.813136], [3.028164, 2.622431, 7.000636], [3.027643, 2.622589, 8.538653], [0.758706, 2.185012, 9.275556], [0.760736, 2.184419, 10.813093], [-0.000653, -0.00046, 7.001301], [-0.000521, -5.4e-05, 8.53962], [3.02603, 8.741224, 9.277425], [3.025373, 8.742467, 10.815922], [2.270864, 6.555927, 7.000107], [2.269824, 6.555338, 8.537802], [-0.0017, 6.117352, 9.269533], [-0.002887, 6.116865, 10.804614], [-0.757796, 3.931605, 7.0], [-0.757083, 3.93285, 8.537612], [7.569673, 3.494364, 9.277387], [7.569779, 3.493022, 10.815976], [-1.515511, 7.867275, 7.000451], [-1.514421, 7.866012, 8.538307], [-3.78555, 7.428373, 9.27855], [-3.786418, 7.427834, 10.817507], [6.365446, 1.043881, 18.847353], [7.879545, 2.792779, 17.566098], [7.879515, 2.792611, 14.781144], [6.368063, 1.044811, 13.495998], [3.337601, 3.665916, 18.846948], [4.852346, 5.414238, 17.566156], [4.853101, 5.414922, 14.780802], [3.33601, 3.660279, 13.502496], [-2.718212, 8.910476, 18.846862], [4.095988, 1.48133, 17.565729], [4.096271, 1.480457, 14.780845], [-2.716134, 8.91251, 13.496037], [0.309817, 6.288303, 18.846417], [1.825016, 8.037284, 17.56632], [1.827079, 8.039053, 14.782217], [0.31357, 6.289962, 13.516341], [-0.447306, 2.354788, 18.84678], [1.067682, 4.103268, 17.566541], [1.068497, 4.101462, 14.78323], [-0.452862, 2.356533, 13.502186], [4.094896, 7.599143, 18.846811], [0.310753, 0.170415, 17.566317], [0.311537, 0.169812, 14.779945], [4.097136, 7.595682, 13.498014], [7.12223, 4.977412, 18.847021], [-1.960251, 6.725887, 17.56638], [-1.962046, 6.726799, 14.781758], [7.121778, 4.980321, 13.498285]]}}, "run_times": ["r²SCAN+rVV10 relaxation of a free sheet in VASP, on 8×8 k-points, 2 runs (4 atoms): 182 to 367 s each on 16 vCPUs (AMD EPYC, Intel Xeon).", "r²SCAN and HSE06 bands of a free sheet in VASP, on 12×12 k-points, 2 runs (4 atoms): 106 to 353 s each on 16 vCPUs (AMD EPYC).", "r²SCAN bands of a free sheet with spin–orbit coupling in VASP, on 24×24 k-points, 2 runs (4 atoms): 219 to 667 s each on 16 vCPUs (AMD EPYC).", "r²SCAN+rVV10 search for the stack's spacing in VASP, on 2×2 k-points (56 atoms): 1,441 s on 16 vCPUs (AMD EPYC).", "r²SCAN+rVV10 relaxation of the stack in VASP, on 2×2 k-points (56 atoms): 983 s on 16 vCPUs (AMD EPYC).", "r²SCAN+rVV10 energy and dipole of the stack in VASP, on 2×2 k-points (56 atoms): 701 s on 16 vCPUs (AMD EPYC).", "r²SCAN+rVV10 energy and dipole of the stack's lower sheet in VASP, on 2×2 k-points (28 atoms): 530 s on 16 vCPUs (AMD EPYC).", "r²SCAN+rVV10 energy and dipole of the stack's upper sheet in VASP, on 2×2 k-points (28 atoms): 1,964 s on 16 vCPUs (Intel Xeon)."]}